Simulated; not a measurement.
{"formula": "V2C", "space_group": "Pbcn", "property": "relaxed structure and ground state", "method": {"name": "OFR2", "program": "VASP 6.6.1", "in_general": "The crystal is relaxed with density functional theory in VASP, a plane-wave PAW code, using OFR2, a meta-GGA functional that takes the density's Laplacian in place of the orbitals' kinetic energy, with spin. DFT starts from a learned potential's guess (PET-MAD or PET-OMat) where that lies near the starting structure, and from the starting structure too where the guess goes far. A few collinear magnetic orders are tried wherever a moment survives, and the relaxation keeps the starting symmetry unless such an order lowers it. All this is at 0 K, for perfectly ordered crystals, without zero-point energy, spin–orbit coupling, a Hubbard U or long-range dispersion forces. VASP gives the energies, forces and stresses, and our own optimiser moves the atoms and the cell, with the stress corrected for the finite cutoff. In our tests 14 of 17 magnets with up to four atoms gave a result, for 4 to 38 core-hours each, and most larger ones hadn't after three hours on 16 CPUs. Its stress missed its energy's slope by enough to move the volumes of elemental H, Mn and Fe by 4 to 5%, and its forces on Zr were noisy by up to 0.08 eV/Å. Two elements that it doesn't take here converged in it to energies that seem too low by over 0.1 eV per atom, and a compound could do the same.", "caveats": ["In our tests this functional took one or more elements, which it isn't run on, to energies that seem too low by over 0.1 eV per atom. A compound could do the same."]}, "structure": {"cell": {"a": 4.504, "b": 5.731, "c": 4.994}, "sites": [["V", "8d", 0.2419, 0.117, 0.0759], ["C", "4c", 0, 0.3749, 0.25]], "relaxed_in": "OFR2", "starting_structure": "a measured one from the Crystallography Open Database", "before_relaxation": {"space_group": "Pbcn", "cell": {"a": 4.567, "b": 5.744, "c": 5.026}, "sites": [["V", "8d", 0.247, 0.132, 0.079], ["C", "4c", 0, 0.38, 0.25]]}}, "values": {"volume_Å3_per_atom": 10.74, "density_g_per_cm3": 5.87, "formation_energy_eV_per_atom": -0.567, "band_gap_eV": 0.0, "magnetic_order": "none"}, "measured": ["Measured at an unlisted temperature: a = 4.567 Å, b = 5.744 Å and c = 5.026 Å (Dopovidi Akademii Nauk Ukrains'koi RSR, Seriya A: Fiziko-Matematichni Ta Tekhnichni Nauki 41, 387, 1979; COD 1533881). The relaxed volume is 2.2% smaller. In the measured cell, the relaxed fractional coordinates put every atom within 0.10 Å of its measured place."], "notes_on_the_results": {"notes": ["Relaxed V₂C: space group Pbcn, 12 atoms in the primitive cell, 10.74 Å³ per atom, 5.87 g/cm³", "Neighbours: V has 3 C (1 at 2.00, 1 at 2.01 and 1 at 2.03 Å) and 12 V at 2.67 to 2.93 Å. C has 6 V (2 at 2.00, 2 at 2.01 and 2 at 2.03 Å) [CV₆ octahedron, angles 87 to 93°].", "Formation energy: −0.567 eV per atom, from bcc V (space group Im-3m) and graphite (space group P6_3/mmc).", "Magnetism: no moments. No lower state came from starting with parallel or opposed spins.", "Band gap (OFR2): none, so it is a metal. The density of states at the Fermi level, averaged over about 0.1 eV, is 0.49 per eV per atom."]}, "run_times": {"this_calculation": ["VASP, OFR2 single point, 2 runs (12 atoms, light settings): 3.7 min (200 k-points) and 3.9 min (36 k-points, spin-polarised) on 4 vCPUs (AMD EPYC).", "VASP, OFR2 single point, 8 runs (12 atoms): from 2.3 min to 7.0 min (both of those: 200 k-points, spin-polarised, light settings) on 16 vCPUs, summing to 32 min.", "The learned potential PET-OMat, finite-difference Hessian to precondition DFT's relaxation (12 atoms): 11 s on 4 vCPUs (AMD EPYC).", "VASP, OFR2 relaxation (12 atoms, 160 k-points, 4 steps): 5.5 min on 16 vCPUs (AMD EPYC).", "VASP, OFR2 single point with band energies (12 atoms, 350 k-points, bands at 180 k-points): 7.7 min on 16 vCPUs (AMD EPYC).", "Together these used 13 vCPU-hours."]}}